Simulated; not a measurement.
{"formula": "Ag2BeSnS4", "space_group": "I-4", "property": "point defect", "of": {"defect": "Al on Sn's site"}, "method": {"name": "HSE06 supercell at one k-point, with the atoms held where r²SCAN left them after a search in PBEsol, and corrected for its size", "program": "VASP 6.6.1, with our DFT code for the band gap and the permittivities, and pydefect 0.10.1 for the correction"}, "notes": ["Charges from +1 to −1 were calculated, in a supercell of 48 atoms whose images lie 10.4 Å apart. There, at one mean-value k-point, away from Γ, VASP relaxed seven defect structures with PBEsol, and then, with r²SCAN, the best at each charge that the defect held. A relaxation stops, often at its first step in the second functional, once it is predicted to gain under 4 meV more in the first or 8 meV in the second, and that gain is counted. One that runs out of steps may have up to 50 meV left. The size correction (after Kumagai and Oba) uses a static permittivity of 9.5 to 9.7 by axis.", "Only the nearest neighbours are listed, so longer bonds may be left out.", "The remaining notes are on the crystal's structure and ground state.", "r²SCAN puts Cu's and Ag's filled d levels too high, so such a compound's gap is typically 0.6 to 1.1 eV too narrow, and can close."], "caution": "Some of these results are doubtful; see the notes after them.", "values": {"host_band_gap_eV": 2.08, "stable_charges": [0, -1], "transition_levels": [{"charges": "0/-1", "above_valence_band_eV": null, "below_conduction_band_eV": null}]}, "structure": {"cell": {"a": 5.734, "c": 10.32}, "sites": [["Ag", "2a", 0, 0, 0], ["Ag", "2c", 0, 0.5, 0.25], ["Be", "2b", 0, 0, 0.5], ["Sn", "2d", 0, 0.5, 0.75], ["S", "8g", 0.2079, 0.2273, 0.6133]], "relaxed_in": "r²SCAN", "starting_structure": "a calculated one from the Alexandria database"}, "ground_state": {"method": "r²SCAN", "program": "our DFT code", "energy_above_hull_meV_per_atom": 2, "magnetic_order": "none"}, "notes_on_the_results": {"notes": ["VASP then ran HSE06 on two of the defect's structures and on the perfect cell, with the atoms held. Those are the states that were stable in r²SCAN or might become so, and the hybrid hasn't tested any other charge. The valence-band top is the perfect cell's highest level, moved by r²SCAN's step from its k-point to the true top, and the gap of 2.1 eV is HSE06's by our DFT code. These values leave out spin–orbit coupling, which hardly changes the ground state's gap.", "A carrier is widely spread in the hybrid. In so small a cell its exchange with itself and the size correction then make its level too deep, so that isn't settled. In our tests such acceptors came out 0.15 to 0.35 eV deeper than measured.", "As the Fermi level rises through the gap, the defect's charge goes from 0 to −1. (0/−1) isn't settled, and came out 0.27 eV above the valence-band top and 1.81 eV below the conduction-band bottom. No positive state was found to be stable in the gap.", "Counting from the valence-band top, the study from r²SCAN's energies, in the same gap, has (0/−1) shallow, about 0.12 eV from the valence-band top by a hydrogen-like model.", "At a charge of −1, it has 4 S at 2.26 Å, where Sn had 4 S at 2.42 Å. At a charge of 0, with one unpaired electron, it has 4 S at 2.27 Å, where Sn had 4 S at 2.42 Å.", "At a charge of 0 a carrier has a wide orbital, which in so small a cell gains up to 0.13 eV too much by exchange with itself, so it may be bound that much less."], "on_the_method": {"known_error": "Only two deep acceptors' levels were checked, which were 0.06 and 0.13 eV deeper than measured."}}, "run_times": {"this_property": ["Our DFT code, r²SCAN single point (8 atoms, 4×4×4 k-mesh): 7 s on 4 vCPUs (AMD EPYC).", "Our DFT code, HSE06 single point with band energies (8 atoms, 5×5×5 k-mesh, bands at 3 k-points): 65 s on 16 vCPUs (AMD EPYC).", "Our DFT code, r²SCAN single point with band energies (8 atoms, 5×5×5 k-mesh, bands at 4 k-points): 8 s on 4 vCPUs (AMD EPYC).", "Our DFT code, r²SCAN DFPT Γ-point phonons, permittivity and Born charges with their ground state (8 atoms, 128 k-points, further k-points of its own for the field's response): 47 s on 16 vCPUs (AMD EPYC).", "pydefect, finite-size charge corrections, 8 runs: 2 to 3 s each on 4 vCPUs (AMD EPYC), summing to 19 s.", "Its runs, timed or not, include those on the perfect crystal, and the semilocal search for the defect's structures."]}}